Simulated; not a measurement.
{"formula": "BaCoF4", "space_group": "Cc", "property": "altermagnetism and spin splitting", "method": {"name": "r²SCAN+U (U = 2.3 eV on Co)", "program": "dft", "known_error": "Its classing of a given order agreed with a second analysis for all 137 antiferromagnets in our tests, so it is as sure as the calculated order and structure."}, "notes": ["The remaining notes are on the crystal's structure and ground state.", "In our tests on five chlorides and bromides, the gap in r²SCAN with a U was up to 1.5 eV too narrow. We have tested no fluoride, whose gap may be several eV too narrow.", "r²SCAN+U can choose the wrong magnetic order, or give one to a crystal that really has none.", "With a U, an order of the d orbitals can distort a crystal far more than it really does."], "structure": {"cell": {"a": 4.199, "b": 14.545, "c": 5.872, "beta": 90.09}, "sites": [["Ba", "4a", 0, 0.1463, 0], ["Co", "4a", 0.0032, 0.412, 0.9576], ["F", "4a", 0, 0.3335, 0.2348], ["F", "4a", 0.0028, 0.0781, 0.4491], ["F", "4a", 0.0071, 0.4714, 0.6395], ["F", "4a", 0.4976, 0.2004, 0.2587]], "relaxed_in": "r²SCAN+U (U = 2.3 eV on Co)", "starting_structure": "a measured one from the Crystallography Open Database"}, "values": {"is_altermagnet": false, "largest_spin_moment_within_a_sphere_μB": 2.61, "best_other_order_less_best_altermagnet_meV_per_magnetic_atom": -13}, "measured": ["Measured on BaCoF4 (phase not stated): ordered moment 3.4 μB (for Co, 4.7 K, neutron diffraction).", "Measured on BaCoF4 (Cmc21): ordered moment 3.4 μB (for Co, 4.7 K)."], "ground_state": {"method": "r²SCAN+U", "program": "dft", "energy_above_hull_meV_per_atom": 1, "magnetic_order": "antiferromagnetic"}, "notes_on_the_results": {"notes": ["In the calculated order, spins are opposed in all of the Co–Co pairs at 3.90 Å and in all at 4.20 Å. The real crystal's pattern can be another.", "It isn't an altermagnet, since a translation takes one spin's atoms to the other's, which makes the two spins' bands the same at every k-point. Of the orders that were searched, the best altermagnet lies 13 meV per Co higher. That compares the best order of each sort on the structure and k-points of the search's rougher runs, and so leaves out what each gains by relaxing.", "The remaining notes are on the crystal's structure and ground state.", "The crystal's structure is within 0.1 Å of space group Cmc2_1.", "The crystal's relaxation began in space group Cmc2_1 with 12 atoms in the primitive cell, and didn't keep that symmetry."]}}